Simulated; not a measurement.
{"formula": "Na4HfTe4", "space_group": "I-42m", "property": "spin–orbit splittings at the band edges", "method": {"name": "r²SCAN with spin–orbit coupling", "program": "dft", "known_error": "In our tests on 11 semiconductors with no atom heavier than tellurium, r²SCAN's split-off energies were typically 5% under the measured ones (in Carrier and Wei, arXiv:cond-mat/0403409), while its gaps are usually too narrow, and its spin splittings have had only one test against measurement (Sakano et al., arXiv:1205.3005)."}, "notes": ["The bands, and so the gap, were made self-consistent with spin–orbit coupling, with no atom moved.", "Coordinates of k are in the reciprocal axes of the conventional cell.", "The remaining notes are on the crystal's structure and ground state.", "The gap in r²SCAN+rVV10 is typically 20 to 30% too narrow, by our tests.", "With spin–orbit coupling a gap in r²SCAN+rVV10 is usually too narrow, so it needn't be nearer the real one than the gap without."], "values": {"r²SCAN_gap_without_the_coupling_eV": 2.45, "r²SCAN_gap_with_the_coupling_eV": 2.32, "valence_top_at": "near k = (0.48, 0.48, 0)", "conduction_bottom_at": "near k = (0.02, 0, 0.98)", "valence_spin_splitting_meV": 15, "valence_spin_splitting_coefficient_α_eV_Å": 0.29, "conduction_spin_splitting_meV": 7, "conduction_spin_splitting_coefficient_α_eV_Å": 0.2}, "structure": {"cell": {"a": 7.393, "c": 12.429}, "sites": [["Na", "4c", 0, 0.5, 0], ["Na", "4e", 0, 0, 0.3042], ["Hf", "2a", 0, 0, 0], ["Te", "8i", 0.2124, 0.2124, 0.1273]], "relaxed_in": "r²SCAN+rVV10", "starting_structure": "a calculated one from the Alexandria database"}, "ground_state": {"method": "r²SCAN+rVV10", "program": "dft", "energy_above_hull_meV_per_atom": 111, "magnetic_order": "none"}, "notes_on_the_results": {"notes": ["Without the coupling, the valence edge at the zone-boundary point k = (0.5, 0.5, 0) has three levels within 466 meV. With it, the second pair of levels there lies 208 meV lower than the first, and the third 642 meV lower. The closest fit to one threefold level has a split-off energy of 363 meV. That doesn't count as a value, since levels so far apart may be unrelated, and fit by chance.", "Without the coupling, the conduction edge isn't a threefold level that lies clear of the other bands, so it gets no split-off energy.", "Spins at the valence edge: the band's two branches lie 15 meV apart. The edge lies 0.025 Å⁻¹ from the zone-boundary point k = (0.5, 0.5, 0), where time reversal makes them meet, and 4.9 meV higher than the band there. Near that point they part by 2αk, with a linear coefficient α of 0.29 eV Å along [1 1 0], 0.06 along [1 −1 0], and next to nothing at right angles to both. The spins keep mostly to one axis, along [1 −1 0]. Their component along it makes up 100% of their squared length, with each direction of k weighted by its splitting squared. The points that are equivalent to it, or nearly, have other axes, and over them all the share is 50%. Rashba's pattern makes up 55% of the spins' squared length, with the same weights.", "Spins at the conduction edge: the band's two branches lie 7.2 meV apart. The edge lies 0.021 Å⁻¹ from the zone-boundary point k = (0, 0, 1), where time reversal makes them meet, and 1.6 meV lower than the band there. Near that point they part by 2αk, with a linear coefficient α of 0.20 eV Å across [0 0 1] and next to nothing along it. The spins turn the opposite way to k as k goes round the point, in Dresselhaus's pattern. Their component along any one axis makes up at most 50% of their squared length, with each direction of k weighted by its splitting squared. Rashba's pattern makes up 0% of the spins' squared length, with the same weights."]}, "run_times": {"this_property": ["r²SCAN single point, 2 runs (9 atoms): 6 s (3×3×3 k-mesh) and 12 s (5×5×5 k-mesh) on 4 vCPUs (Intel Xeon).", "r²SCAN single point with band energies, 2 runs (9 atoms, 3×3×3 k-mesh): 10 s (bands at 14 k-points) and 13 s (bands at 30 k-points) on 4 vCPUs (Intel Xeon).", "r²SCAN+SOC single point with band energies (9 atoms, 3×3×3 k-mesh, with a search for the band edges over many further k-points): 43 s on 16 vCPUs (Intel Xeon).", "Together these used 14 vCPU-minutes."]}}